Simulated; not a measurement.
{"formula": "BiCrO3", "space_group": "R3m", "property": "relaxed structure and formation energy", "method": {"name": "r²SCAN+U (U = 1 eV on Cr)", "program": "dft", "known_error": "On oxides and halides with a U in our tests, it missed measured formation enthalpies by 0.03 eV per atom and volumes by 1% on average. Its competing phases and elements may have used any of our builds. Put on one zero, their energies agreed within 0.13 meV per atom in nine of ten, but about one magnetic run in fifty ended in another state."}, "notes": ["A learned potential took the relaxation's first steps, and DFT finished it. No distortion of lower symmetry was looked for, except any that an order of spins or orbitals brings, so the crystal may be unstable against one.", "The values with spin–orbit coupling rest on a further run, with no atom moved and the spins started along c. All the others leave it out. In our tests on four compounds of Pb, formation energies lay 0.12 eV per atom below measured enthalpies on average without the coupling, and 0.03 below with it.", "The hull is built from a list of measured and predicted phases of these elements, in the same method. Most of those were relaxed by a learned potential and then loosely by DFT, which in a few left the potential's cell as it was.", "The energies of the metals with a U, and of O₂, F₂ and Cl₂, each have a shift that is fitted to measured formation enthalpies.", "The formation energy is relative to rhombohedral Bi, Cr's fitted energy and O₂'s fitted energy.", "Its gap is called direct or indirect in the zone of the magnetic cell, which is twice as large as the crystal's primitive cell and folds its bands.", "In our tests on oxides, the gap in r²SCAN with a U missed measured ones by 0.5 eV on average, and was about as often too wide as too narrow.", "With spin–orbit coupling a gap in r²SCAN+U is usually too narrow, so it needn't be nearer the real one than the gap without.", "r²SCAN+U can choose the wrong magnetic order, or give one to a crystal that really has none."], "structure": {"cell": {"a": 5.53, "c": 6.977}, "sites": [["Bi", "3a", 0, 0, 0], ["Cr", "3a", 0, 0, 0.4234], ["O", "9b", 0.1586, 0.8414, 0.2332]], "relaxed_in": "r²SCAN+U (U = 1 eV on Cr)", "before_relaxation": {"source": "a calculated one from the Open Quantum Materials Database", "space_group": "Cm", "cell": {"a": 5.648, "b": 5.553, "c": 4, "beta": 91.84}, "sites": [["Bi", "2a", 0, 0, 0], ["Cr", "2a", 0.4323, 0, 0.5779], ["O", "2a", 0.3985, 0, 0.0892], ["O", "4b", 0.1649, 0.2395, 0.6198]]}}, "values": {"formation_energy_eV_per_atom": -1.829, "energy_above_hull_meV_per_atom": 44, "band_gap_eV": 2.29, "gap_is_direct": false, "least_direct_gap_eV": 2.31, "density_g_per_cm3": 8.33, "volume_Å3_per_atom": 12.32, "magnetic_order": "antiferromagnetic", "kind_of_order_is_decided_in_this_method": true, "net_moment_μB_per_formula_unit": 0.0, "formation_energy_with_spin_orbit_eV_per_atom": -1.743, "band_gap_with_spin_orbit_eV": 1.99, "dimensions_of_bonding": 3, "is_polar": true, "nearest_neighbours_Å": {"Cr–O": 1.95, "Bi–O": 2.23}, "neighbours": {"Bi": "9 O (3 at 2.23 and 6 at 2.85 Å) [distorted BiO₃ trigonal pyramid]", "Cr": "6 O (3 at 1.95 and 3 at 2.02 Å) [CrO₆ octahedron, angles 81 to 96°]", "O": "2 Cr at 1.95 and 2.02 Å (170° apart) and 3 Bi (1 at 2.23 and 2 at 2.85 Å)"}, "shortest_distances_of_other_pairs_Å": {"Bi–Cr": 2.95, "Bi–Bi": 3.95, "Cr–Cr": 3.95}, "lowest_mixture_of_other_formulas": [{"formula": "Bi2O3", "space_group": "P2_1/c", "share_of_atoms": 0.5, "formation_energy_eV_per_atom": -1.373, "structure_is_from": "the Materials Project"}, {"formula": "Cr2O3", "space_group": "R-3c", "share_of_atoms": 0.5, "formation_energy_eV_per_atom": -2.375, "structure_is_from": "the Materials Project"}], "energy_above_that_mixture_meV_per_atom": 44}, "measured": ["Measured on BiCrO3 (monoclinic distorted perovskite, C2/c): band gap 1.4 eV (powder, soft X-ray emission and absorption).", "Measured on BiCrO3 (C2/c): band gap 2.7 eV (approximate value).", "Measured on BiCrO3 (perovskite, C2/c): density 8.715 g/cm³ (from unit-cell volume).", "Measured on BiCrO3 (C2/c): saturation moment per atom 0.01 μB (in a saturating field, approximate weak net moment of antiferromagnet, below 120 K).", "Measured on CrBiO3 (C2/c): volume 11.78 Å³/atom (7 K, diffraction)."], "notes_on_the_results": {"notes": ["The crystal's relaxation began in space group Cm with 5 atoms in the primitive cell, and ended within 0.03 Å of the higher symmetry of space group R3m.", "Through its 9 O, Bi shares faces with 4 Cr, edges with 6 Bi and 3 Cr, and corners with 6 Bi. Through its 6 O, Cr shares faces with 4 Bi, edges with 3 Bi, and corners with 6 Cr (Cr–O–Cr 170°).", "Another structure of this formula, one from the Materials Project in space group Pnma, lies 25 meV per atom below the crystal. That structure has a formation energy of −1.854 eV per atom and 11.7 Å³ per atom, and is listed with 20 atoms in its primitive cell. On its own mesh of k-points, that structure's gap is 2.5 eV in r²SCAN+U (a full calculation may find another magnetic order, and a gap that differs by about 1 eV). The Materials Project or the COD lists a sample in that space group.", "Another structure of this formula, a measured one (COD 4004038) in space group C2/c, lies 24 meV per atom below the crystal.", "Occupations of the d shells' natural orbitals, out of 1 for each spin, with U = 1 eV on Cr: Cr, majority 0.98 × 3, 0.29 × 2 and minority 0.23 × 2, 0.11 × 2, 0.09."]}, "run_times": {"relaxation_and_ground_state": ["The learned potential PET-OMat, first guess at the structure, which DFT may not use (5 atoms): 7 s on 4 vCPUs (AMD EPYC).", "r²SCAN+U single point, 14 runs: from 5 s (5 atoms, 108 k-points, spin-polarised, light settings) to 16 s (20 atoms, 32 k-points, spin-polarised, light settings) on 4 vCPUs (Intel Xeon), summing to 2.5 min.", "r²SCAN+U relaxation (5 atoms, 128 k-points, spin-polarised, 8 steps): 26 s on 4 vCPUs (Intel Xeon).", "r²SCAN+U relaxation (10 atoms, 4×4×4 k-mesh, spin-polarised, 7 steps): 11 s on 16 vCPUs (Intel Xeon).", "r²SCAN+U single point with band energies (10 atoms, 7×7×7 k-mesh, bands at 62 k-points, spin-polarised): 11 s on 16 vCPUs (Intel Xeon).", "r²SCAN+U single point with band energies, 2 runs (10 atoms, spin-polarised): 12 s (4×4×4 k-mesh, bands at 10 k-points) and 21 s (7×7×7 k-mesh, bands at 17 k-points) on 4 vCPUs (Intel Xeon).", "r²SCAN+U+SOC single point with band energies (10 atoms, 4×4×4 k-mesh, bands at 10 k-points): 23 s on 4 vCPUs (Intel Xeon).", "r²SCAN+U+SOC single point with band energies (10 atoms, 4×4×4 k-mesh, with a search for the band edges over many further k-points): 8 s on 16 vCPUs (AMD EPYC).", "Together these used 24 vCPU-minutes."]}}